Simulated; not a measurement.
{"formula": "KBeMnSe3", "space_group": "Cmcm", "property": "Bader charges", "method": {"name": "r²SCAN, with Bader's analysis of the density", "program": "our DFT code", "known_error": "In our tests on over 100 crystals, our DFT code's and VASP's mean charges of an element differed by 0.01 e in the median, and by about 0.3 e at most, in perchlorates, where our DFT code's match a calculation with all the electrons."}, "notes": ["Sites are numbered by element in the order of the structure's list, and are given only where an element's atoms differ by 0.05 e or more.", "A Bader charge is not an oxidation state: in a salt it's usually smaller, and in an alloy it also counts how the atoms share the space.", "Our own script averages the atoms' charges, and gives any maximum of the density on a bond between two like atoms of a non-metal or metalloid to those atoms.", "Electrons between the atoms, as in an electride, count as an atom's unless the density has a maximum there.", "The remaining notes are on the crystal's structure and ground state.", "Without a U, r²SCAN can turn an insulating sulfide or selenide with moments into a metal, as r²SCAN did GaV₄S₈ in our tests, though most such metals had no gap in HSE06 either.", "r²SCAN can give a metal moments that are too large, or that the real one lacks, and can choose the wrong order."], "caution": "The crystal's structure or ground state is in some doubt; see the notes after the results.", "values": {"mean_charges_e": {"K": 0.83, "Be": 1.64, "Mn": 1.22, "Se": -1.23}, "charges_of_unlike_sites_e": {"Se1": -1.36, "Se2": -1.16}, "mean_basin_volumes_Å3": {"K": 21.7, "Be": 2.3, "Mn": 11.2, "Se": 34.3}}, "structure": {"cell": {"a": 3.71, "b": 14.621, "c": 10.181}, "sites": [["K", "4c", 0, 0.2585, 0.25], ["Be", "4c", 0, 0.5339, 0.25], ["Mn", "4a", 0, 0, 0], ["Se", "4c", 0, 0.9439, 0.25], ["Se", "8f", 0, 0.3864, 0.563]], "relaxed_in": "r²SCAN", "starting_structure": "a calculated one from the Open Quantum Materials Database"}, "ground_state": {"method": "r²SCAN", "program": "our DFT code", "energy_above_hull_meV_per_atom": 23, "magnetic_order": "antiferromagnetic", "kind_of_order_is_decided_in_this_method": false}, "notes_on_the_results": {"notes": ["The remaining notes are on the crystal's structure and ground state.", "The magnetic order is undecided, since the lowest states are too close to rank with confidence."]}, "run_times": {"this_property": ["Our DFT code, r²SCAN single point with Bader charges (24 atoms, 240 k-points, spin-polarised): 2.7 min on 16 vCPUs (Intel Xeon)."]}}